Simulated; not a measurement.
{"formula": "Ca2Rh3AuSn4", "space_group": "P-4m2", "property": "relaxed structure and formation energy", "method": {"name": "r²SCAN", "program": "dft", "known_error": "On alloys and other crystals with few anions or none in our tests, it missed measured formation enthalpies by 0.05 eV per atom and volumes by 1.5% on average. Its competing phases and elements may have used any of our builds. Put on one zero, their energies agreed within 0.13 meV per atom in nine of ten, but about one magnetic run in fifty ended in another state."}, "notes": ["A learned potential took the relaxation's first steps, and DFT finished it. No distortion of lower symmetry was looked for, except any that an order of spins or orbitals brings, so the crystal may be unstable against one.", "The values with spin–orbit coupling rest on a further run, with no atom moved. All the others leave it out.", "The hull is built from a list of measured and predicted phases of these elements, in the same method. Most of those were relaxed by a learned potential and then loosely by DFT, which in a few left the potential's cell as it was.", "In our tests the cohesive energies of 22 transition metals missed by 0.4 eV per atom on average, and a compound carries its elements' errors in proportion.", "The states at the Fermi level are averaged over about 0.1 eV.", "A label such as Rh1 counts that element's sites, in the structure's order.", "The formation energy is relative to fcc Ca, fcc Rh, fcc Au and grey Sn.", "Our list of phases has no other structure of this formula, so none was compared.", "r²SCAN puts grey tin, the reference for Sn, about 0.1 eV per atom too far below white tin, the metal (against the real difference in Mehl et al., arXiv:2010.07168). So a metal's formation energy can be about 0.1 eV too high for each Sn atom, as our fit to measured intermetallics also finds, with a wide scatter. That changes its energy above the hull only where elemental Sn is a competing phase."], "structure": {"cell": {"a": 4.526, "c": 10.742}, "sites": [["Ca", "2g", 0, 0.5, 0.248], ["Rh", "1a", 0, 0, 0], ["Rh", "2g", 0, 0.5, 0.6272], ["Au", "1b", 0.5, 0.5, 0], ["Sn", "1c", 0.5, 0.5, 0.5], ["Sn", "1d", 0, 0, 0.5], ["Sn", "2g", 0, 0.5, 0.8661]], "relaxed_in": "r²SCAN", "before_relaxation": {"source": "a calculated one from the Alexandria database", "space_group": "P-4m2", "cell": {"a": 4.632, "c": 10.546}, "sites": [["Ca", "2g", 0, 0.5, 0.2446], ["Rh", "1a", 0, 0, 0], ["Rh", "2g", 0, 0.5, 0.6236], ["Au", "1b", 0.5, 0.5, 0], ["Sn", "1c", 0.5, 0.5, 0.5], ["Sn", "1d", 0, 0, 0.5], ["Sn", "2g", 0, 0.5, 0.8675]]}}, "values": {"formation_energy_eV_per_atom": -0.581, "energy_above_hull_meV_per_atom": 90, "cohesive_energy_eV_per_atom": 4.28, "band_gap_eV": 0.0, "states_at_fermi_level_per_eV_per_atom": 0.58, "unenhanced_sommerfeld_coefficient_mJ_per_K2_per_mol_of_atoms": 1.36, "density_g_per_cm3": 8.0, "volume_Å3_per_atom": 22.0, "magnetic_order": "none", "formation_energy_with_spin_orbit_eV_per_atom": -0.581, "band_gap_with_spin_orbit_eV": 0.0, "states_at_fermi_level_with_spin_orbit_per_eV_per_atom": 0.58, "dimensions_of_bonding": 3, "is_polar": false, "nearest_neighbours_Å": {"Rh–Sn": 2.57, "Au–Sn": 2.68, "Ca–Sn": 3.43}, "neighbours": {"Ca": "8 Sn (4 at 3.43 and 4 at 3.53 Å), 6 Rh (4 at 3.47 and 2 at 3.50 Å) and 2 Au at 3.50 Å [1 more Sn at 4.10 Å]", "Rh1": "4 Sn at 2.68 Å, 4 Au at 3.20 Å and 4 Ca at 3.50 Å", "Rh2": "5 Sn (1 at 2.57 and 4 at 2.64 Å) and 4 Ca at 3.47 Å", "Au": "4 Sn at 2.68 Å, 4 Rh at 3.20 Å and 4 Ca at 3.50 Å", "Sn1 and Sn2": "4 Rh at 2.64 Å, 4 Sn at 3.20 Å and 4 Ca at 3.53 Å [distorted cuboctahedron]", "Sn3": "3 Rh (1 at 2.57 and 2 at 2.68 Å), 2 Au at 2.68 Å and 4 Ca at 3.43 Å [1 more Ca at 4.10 Å]"}, "lowest_mixture_of_other_formulas": [{"formula": "CaRh2Sn2", "space_group": "P4/nmm", "share_of_atoms": 0.472, "formation_energy_eV_per_atom": -0.658, "structure_is_from": "Alexandria"}, {"formula": "CaRh4Sn6", "space_group": "I-42m", "share_of_atoms": 0.306, "formation_energy_eV_per_atom": -0.597, "structure_is_from": "OQMD"}, {"formula": "CaAuSn", "space_group": "Pnma", "share_of_atoms": 0.133, "formation_energy_eV_per_atom": -0.802, "structure_is_from": "the Materials Project"}, {"formula": "Ca3Au5", "space_group": "P-62m", "share_of_atoms": 0.089, "formation_energy_eV_per_atom": -0.8, "structure_is_from": "Alexandria"}], "energy_above_that_mixture_meV_per_atom": 90}, "notes_on_the_results": {"notes": ["No lower state came from starting with parallel or opposed spins."]}, "run_times": {"relaxation_and_ground_state": ["The learned potential PET-MAD, first guess at the structure, which DFT may not use (10 atoms): 11 s on 4 vCPUs (Intel Xeon).", "r²SCAN single point, 8 runs: from 13 s (10 atoms, 144 k-points, light settings) to 73 s (20 atoms, 72 k-points, spin-polarised, light settings) on 4 vCPUs, summing to 4.5 min.", "r²SCAN single point (20 atoms, 72 k-points, spin-polarised, light settings): 25 s on 16 vCPUs (AMD EPYC).", "r²SCAN relaxation (10 atoms, 192 k-points, 6 steps): 13 s on 16 vCPUs (AMD EPYC).", "r²SCAN single point with band energies (10 atoms, 196 k-points, bands at 121 k-points): 17 s on 16 vCPUs (AMD EPYC).", "r²SCAN single point with density of states (10 atoms, 147 k-points, 1,176-point k-mesh for the density of states): 16 s on 16 vCPUs (AMD EPYC).", "r²SCAN+SOC single point with density of states (10 atoms, 147 k-points, 1,176-point k-mesh for the density of states): 48 s on 16 vCPUs (AMD EPYC).", "Together these used 50 vCPU-minutes."]}}